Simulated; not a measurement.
{"formula": "Sr3CaCu2O6", "space_group": "Cm", "property": "a calculation that gave no result", "of": {"calculation": "an absorption spectrum", "settings": {"gap": "HSE06", "wavelength": 589, "thickness": 500}}, "method": {"name": "an absorption spectrum, for the crystal as relaxed in r²SCAN", "program": "dft"}, "notes": ["The remaining notes are on the crystal's structure and ground state.", "r²SCAN can choose the wrong magnetic order, or give one to a crystal that really has none."], "caution": "The crystal's structure or ground state is in some doubt; see the notes after the results.", "structure": {"cell": {"a": 12.984, "b": 3.881, "c": 6.897, "beta": 105.38}, "sites": [["Sr", "2a", 0, 0, 0], ["Sr", "2a", 0.002, 0, 0.4969], ["Sr", "2a", 0.2964, 0, 0.6463], ["Ca", "2a", 0.2959, 0, 0.1459], ["Cu", "2a", 0.649, 0, 0.3141], ["Cu", "2a", 0.6499, 0, 0.8316], ["O", "2a", 0.1521, 0, 0.3156], ["O", "2a", 0.1526, 0, 0.8334], ["O", "2a", 0.4906, 0, 0.2435], ["O", "2a", 0.4941, 0, 0.7446], ["O", "2a", 0.8041, 0, 0.3887], ["O", "2a", 0.804, 0, 0.9119]], "relaxed_in": "r²SCAN", "starting_structure": "a calculated one from the Materials Project"}, "ground_state": {"method": "r²SCAN", "program": "dft", "energy_above_hull_meV_per_atom": 11, "magnetic_order": "antiferromagnetic"}, "notes_on_the_results": {"notes": ["It was stopped before it finished.", "The remaining notes are on the crystal's structure and ground state.", "Without a U, the gap in r²SCAN of a compound with moments on an open d shell can be several times too narrow."]}, "run_times": {"this_calculation": ["r²SCAN single point with independent-particle optics, unfinished (24 atoms, 120 k-points, 112 empty bands, spin-polarised): 5.0 h on 16 vCPUs (AMD EPYC)."]}}